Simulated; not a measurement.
{"formula": "Cs4Sb2O5", "space_group": "Cm", "property": "dielectric response", "method": {"name": "r²SCAN perturbation theory for the field, and r²SCAN+rVV10 finite displacements for the vibrations, at 0 K", "program": "dft", "known_error": "In our tests against measurements, in r²SCAN, electronic permittivities of main-group and closed-shell compounds were typically 4% too high (65 crystals), and static ones under 20 were 4% off (85, mostly measured at room temperature)."}, "notes": ["The indices and the reflectance, at normal incidence, hold well below the gap and above the vibrations, and the polarisability is by Clausius and Mossotti's relation. A single permittivity is a mean over directions, and the single index and the reflectance follow from the mean electronic permittivity. The principal indices are listed lowest first, and the birefringence is their spread.", "Tensors have x along a and y in the plane of a and b, and a Born tensor is that of the atom at its site's listed position, with a row for each direction of the field. An element's sites are numbered in the structure's order.", "The listed frequencies are harmonic, at Γ and transverse, with each degenerate set given once. Stability away from Γ wasn't calculated.", "The static permittivity is for a cell that keeps its shape, so it leaves out any part from a piezoelectric strain.", "The values leave out spin–orbit coupling.", "The remaining notes are on the crystal's structure and ground state.", "A real form can lie above another if it is made at high pressure or temperature. DFT can also misrank two forms, as r²SCAN puts rutile above anatase, and hcp Co above bcc.", "The gap in r²SCAN+rVV10 is typically 20 to 30% too narrow, by our tests."], "caution": "Some of these results are doubtful; see the notes after them.", "structure": {"cell": {"a": 10.508, "b": 6.895, "c": 8.115, "beta": 99.52}, "sites": [["Cs", "2a", 0, 0, 0], ["Cs", "2a", 0.0089, 0, 0.5127], ["Cs", "2a", 0.3316, 0, 0.3497], ["Cs", "2a", 0.6623, 0, 0.6506], ["Sb", "2a", 0.3585, 0, 0.8399], ["Sb", "2a", 0.6562, 0, 0.1825], ["O", "2a", 0.5419, 0, 0.9602], ["O", "4b", 0.0861, 0.2854, 0.287], ["O", "4b", 0.378, 0.2131, 0.6957]], "relaxed_in": "r²SCAN+rVV10", "starting_structure": "a calculated one from the Materials Project"}, "values": {"static_permittivity": 9.2, "electronic_permittivity": 3.22, "ionic_permittivity": 5.98, "refractive_index": 1.79, "principal_refractive_indices": [1.765, 1.793, 1.823], "birefringence": 0.059, "reflectance_below_the_gap": 0.081, "electronic_polarisability_Å3_per_formula_unit": 29.4, "static_permittivity_tensor": [[8.66, 0, 1.67], [0, 10.3, 0], [1.67, 0, 8.6]], "electronic_permittivity_tensor": [[3.15, 0, 0.08], [0, 3.22, 0], [0.08, 0, 3.29]], "born_charges_e": [{"site": "Cs1", "mean": 1.27, "tensor": [[0.94, 0, 0.12], [0, 1.62, 0], [0.16, 0, 1.25]]}, {"site": "Cs2", "mean": 1.5, "tensor": [[1.26, 0, -0.3], [0, 1.74, 0], [-0.45, 0, 1.49]]}, {"site": "Cs3", "mean": 1.31, "tensor": [[1.43, 0, 0.05], [0, 1.14, 0], [-0.02, 0, 1.36]]}, {"site": "Cs4", "mean": 1.33, "tensor": [[1.45, 0, -0.02], [0, 1.2, 0], [-0.01, 0, 1.36]]}, {"site": "Sb1", "mean": 1.97, "tensor": [[1.67, 0, 0.39], [0, 2.14, 0], [0.6, 0, 2.11]]}, {"site": "Sb2", "mean": 2.01, "tensor": [[1.36, 0, 0.4], [0, 2.19, 0], [0.06, 0, 2.49]]}, {"site": "O1", "mean": -2.01, "tensor": [[-2.33, 0, -0.92], [0, -0.92, 0], [-1.86, 0, -2.77]]}, {"site": "O2", "mean": -1.85, "tensor": [[-1.53, -0.1, 0.12], [-0.64, -2.3, 0.49], [0.47, 0.55, -1.71]]}, {"site": "O3", "mean": -1.85, "tensor": [[-1.36, 0.12, 0.03], [-0.32, -2.26, 0.71], [0.29, 0.61, -1.93]]}], "infrared_active_frequencies_cm-1": [22, 36, 52, 56, 58, 60, 64, 66, 73, 74, 77, 88, 92, 93, 100, 113, 113, 122, 196, 200, 252, 259, 287, 303, 352, 616, 642, 648, 705, 715], "permittivity_that_each_adds": [0.74, 0.48, 0.02, 0.04, 0.28, 0.04, 0.16, 0.01, 0.61, 0.0, 0.01, 0.27, 0.45, 0.08, 0.34, 0.55, 0.79, 0.08, 0.23, 0.0, 0.03, 0.07, 0.13, 0.01, 0.13, 0.21, 0.17, 0.01, 0.01, 0.03], "other_optical_frequencies_cm-1": [], "highest_polar_longitudinal_frequency_cm-1": 727}, "ground_state": {"method": "r²SCAN+rVV10", "program": "dft", "energy_above_hull_meV_per_atom": 11, "magnetic_order": "none"}, "notes_on_the_results": {"notes": ["Of the 5.98 that the ions add to the mean permittivity, 0.79 comes from the vibration at 113 cm⁻¹ (kinetic energy 88% O and 10% Cs), 0.74 from that at 22 cm⁻¹ (74% O and 26% Cs) and 0.61 from that at 73 cm⁻¹ (60% Cs and 33% Sb). The polar vibrations' mean frequency, weighted by what each adds and taken over inverse squares, is 49 cm⁻¹.", "The lowest optical vibration's kinetic energy is 74% O and 26% Cs, and the highest one's 93% O.", "The lowest vibration at Γ, at 22 cm⁻¹, is too near zero to tell whether the crystal would distort.", "The stiffness against its softest strain is too small, or too uncertain, to tell whether the structure is mechanically stable.", "The remaining notes are on the crystal's structure and ground state.", "The crystal lies 11 meV per atom above another structure of this formula, one built by analogy with a form of Rb₄Sb₂O₅, in space group Pnma."]}, "run_times": {"this_property": ["r²SCAN+rVV10 finite-difference Γ-point phonons with their ground state (11 atoms, 36 k-points): 83 s on 16 vCPUs (AMD EPYC).", "r²SCAN DFPT permittivity and Born charges with their ground state (11 atoms, 36 k-points, further k-points of its own for the field's response): 15 s on 16 vCPUs (AMD EPYC).", "Together these used 26 vCPU-minutes."]}}